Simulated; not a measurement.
{"formula": "SrZnO2", "space_group": "Pna2_1", "property": "Bader charges", "method": {"name": "r²SCAN, with Bader's analysis of the density", "program": "our DFT code", "known_error": "In our tests on over 100 crystals, our DFT code's and VASP's mean charges of an element differed by 0.01 e in the median, and by about 0.3 e at most, in perchlorates, where our DFT code's match a calculation with all the electrons."}, "notes": ["A Bader charge is not an oxidation state: in a salt it's usually smaller, and in an alloy it also counts how the atoms share the space.", "Our own script averages the atoms' charges, and gives any maximum of the density on a bond between two like atoms of a non-metal or metalloid to those atoms.", "The remaining notes are on the crystal's structure and ground state.", "The gap of an oxide of Zn, Cd, In or tetravalent Sn in r²SCAN is often half the real one."], "structure": {"cell": {"a": 6.274, "b": 7.218, "c": 5.542}, "sites": [["Sr", "4a", 0.1265, 0.1138, 0], ["Zn", "4a", 0.0728, 0.6309, 0.013], ["O", "4a", 0.0185, 0.5996, 0.3608], ["O", "4a", 0.1132, 0.1506, 0.4434]], "relaxed_in": "r²SCAN", "starting_structure": "a calculated one from the Alexandria database"}, "values": {"mean_charges_e": {"Sr": 1.56, "Zn": 1.22, "O": -1.39}, "mean_basin_volumes_Å3": {"Sr": 18.5, "Zn": 11.6, "O": 16.3}}, "ground_state": {"method": "r²SCAN", "program": "our DFT code", "energy_above_hull_meV_per_atom": 87, "magnetic_order": "none"}, "notes_on_the_results": {"notes": ["The remaining notes are on the crystal's structure and ground state.", "The crystal lies 87 meV per atom above another structure of this formula, a measured one (COD 1540012) in space group Pnma."]}, "run_times": {"this_property": ["Our DFT code, r²SCAN single point with Bader charges (16 atoms, 160 k-points): 55 s on 4 vCPUs (AMD EPYC)."]}}